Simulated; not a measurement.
{"formula": "Sr6SeS5", "space_group": "C2/m", "property": "Seebeck coefficient against doping and temperature", "of": {"carriers": "electrons"}, "method": {"name": "Boltzmann equation at a constant relaxation time, on HSE06's bands with spin–orbit coupling, as our own script fitted them to its levels and r²SCAN's", "program": "The DFT code and BoltzTraP2 26.3.1", "known_error": "In our only tests with gaps over 1 eV in r²SCAN, on three oxides and TiCoSb, whose gaps reach 2.2 eV, it fell short of all 14 measured coefficients, typically by a third."}, "notes": ["BoltzTraP2 interpolated the bands from 401 k-points that symmetry leaves distinct, and misses further points near the edges by about 2 meV.", "Each mass is that of one parabolic band with as many electrons and the same conductivity or Seebeck coefficient.", "The values without an axis are for grains of all orientations side by side. In so low a symmetry the axes are the conductivity's principal ones, which are found anew at each doping and temperature.", "While one sign of carrier conducts, the coefficient depends on how the relaxation time changes with energy, and not on its length. The second set of values has scattering in proportion to the density of states, which in doped crystals missed measurements by more, nearly always falling short, and sometimes had the wrong sign.", "The highest power factor is sought among the dopings of 10¹⁷ to 10²¹ per cm³ that give the coefficient the carriers' own sign, and leave the Fermi level within 0.5 eV of the gap.", "Doping only moves the Fermi level in the static crystal's bands, which is crude at 10²¹ per cm³. Phonon drag and polarons are left out, and whether the crystal can be so doped or so heated isn't calculated.", "The remaining notes are on the crystal's structure and ground state.", "The gap in r²SCAN+rVV10 is typically 20 to 30% too narrow, by our tests."], "values": {"net_doping_per_cm3": [1e+18, 1e+19, 1e+20, 1e+21], "seebeck_coefficient_microvolt_per_K": {"300 K": [-494, -298, -122, -29], "600 K": [-583, -385, -196, -56], "900 K": [-634, -436, -243, -81]}, "seebeck_coefficient_with_scattering_by_density_of_states_microvolt_per_K": {"300 K": [-448, -254, -90, -18], "600 K": [-537, -340, -156, -34], "900 K": [-589, -391, -201, -52]}, "seebeck_coefficient_by_axis_microvolt_per_K": {"best conducting": {"300 K": [-494, -298, -122, -29], "600 K": [-584, -386, -197, -58], "900 K": [-636, -438, -245, -86]}, "second": {"300 K": [-494, -298, -122, -30], "600 K": [-583, -386, -196, -55], "900 K": [-635, -437, -244, -77]}, "third": {"300 K": [-494, -298, -122, -27], "600 K": [-581, -384, -194, -54], "900 K": [-631, -433, -240, -81]}}, "conductivity_over_relaxation_time_1e18_per_ohm_m_s": {"300 K": [0.069, 0.69, 6.8, 64], "600 K": [0.068, 0.68, 6.7, 63], "900 K": [0.066, 0.66, 6.6, 61]}, "conductivity_over_relaxation_time_by_axis_1e18_per_ohm_m_s": {"best conducting": {"300 K": [0.069, 0.69, 6.9, 68], "600 K": [0.068, 0.68, 6.8, 66], "900 K": [0.068, 0.68, 6.7, 65]}, "second": {"300 K": [0.069, 0.69, 6.8, 65], "600 K": [0.068, 0.68, 6.7, 64], "900 K": [0.066, 0.66, 6.6, 62]}, "third": {"300 K": [0.068, 0.68, 6.8, 58], "600 K": [0.067, 0.67, 6.7, 58], "900 K": [0.065, 0.65, 6.5, 58]}}, "fermi_level_above_the_conduction_band_bottom_eV": {"300 K": [-0.08, -0.02, 0.07, 0.35], "600 K": [-0.22, -0.1, 0.04, 0.35], "900 K": [-0.38, -0.2, 0.0, 0.34]}, "conductivity_mass_in_electron_masses": {"300 K": [0.41, 0.41, 0.41, 0.44], "600 K": [0.42, 0.42, 0.42, 0.45], "900 K": [0.42, 0.42, 0.43, 0.46]}, "seebeck_mass_in_electron_masses": {"300 K": [1.0, 1.0, 0.99, 0.96], "600 K": [1.0, 1.0, 1.0, 0.94], "900 K": [0.99, 0.99, 0.99, 0.94]}, "highest_power_factor_over_relaxation_time_1e10_W_per_m_K2_s": {"300 K": 10, "600 K": 28, "900 K": 49}, "doping_at_that_power_factor_per_cm3": {"300 K": 8e+19, "600 K": 2e+20, "900 K": 4e+20}, "seebeck_coefficient_at_that_power_factor_microvolt_per_K": {"300 K": -137, "600 K": -135, "900 K": -143}, "gap_of_these_bands_eV": 3.29}, "structure": {"cell": {"a": 7.416, "b": 12.844, "c": 7.414, "beta": 109.48}, "sites": [["Sr", "4i", 0.2543, 0, 0.7466], ["Sr", "8j", 0.2464, 0.3306, 0.7477], ["Se", "2a", 0, 0, 0], ["S", "2d", 0, 0.5, 0.5], ["S", "4g", 0, 0.3333, 0], ["S", "4h", 0, 0.1659, 0.5]], "relaxed_in": "r²SCAN+rVV10", "starting_structure": "a calculated one from the Alexandria database"}, "ground_state": {"method": "r²SCAN+rVV10", "program": "dft", "energy_above_hull_meV_per_atom": 4, "magnetic_order": "none"}, "notes_on_the_results": {"notes": ["The bands are r²SCAN's, corrected by a fit to HSE06's own levels at 38 k-points. Near the edges the fit misses a point that is left out of it by about 4 meV, on average.", "The bands have a gap of 3.29 eV, against a gap of 2.77 eV in r²SCAN with spin–orbit coupling.", "Within 0.3 eV of their bottom, the conduction bands have minima at the zone-boundary point k = (0.5, 0.5, −0.5) (2 valleys) and at the zone-boundary point k = (0, 1, 0) (one valley). Here k is in the reciprocal axes of the conventional cell. Valleys with a barrier of under 15 meV between them count as one."]}, "run_times": {"this_property": ["r²SCAN single point, 2 runs (12 atoms): 9 s (3×3×3 k-mesh) and 21 s (5×5×5 k-mesh) on 4 vCPUs (AMD EPYC).", "r²SCAN single point with band energies (12 atoms, 3×3×3 k-mesh, bands at 77 k-points): 9 s on 16 vCPUs (AMD EPYC).", "r²SCAN single point with band energies, 2 runs (12 atoms, 3×3×3 k-mesh): 11 s (bands at 17 k-points) and 13 s (bands at 18 k-points) on 4 vCPUs (AMD EPYC).", "r²SCAN+SOC single point with band energies, 7 runs (12 atoms, 3×3×3 k-mesh): from 9 s (bands at 8 k-points) to 68 s (bands at 104 k-points) on 16 vCPUs, summing to 3.4 min.", "Gaussian-process model of a hybrid's correction to the bands, 3 runs: 2 to 3 s each on 4 vCPUs (AMD EPYC), summing to 8 s.", "HSE06+SOC single point with band energies, 2 runs (12 atoms, 18 k-points, light settings): 87 s (bands at 12 k-points) and 3.3 min (bands at 18 k-points) on 16 vCPUs (Intel Xeon).", "BoltzTraP2, band interpolation and Boltzmann transport (12 atoms, 15 bands, 401 irreducible k-points): 6 s on 4 vCPUs (AMD EPYC).", "BoltzTraP2, band interpolation and search for valleys (12 atoms, 15 bands, 401 irreducible k-points): 3 s on 4 vCPUs (AMD EPYC).", "Together these used 2.3 vCPU-hours."]}}